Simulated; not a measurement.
{"formula": "Ca2HgOsO6", "space_group": "R3", "property": "electric field gradients and quadrupole couplings", "method": {"name": "r²SCAN", "program": "dft", "known_error": "These runs use the DFT code's usual PAW data, as the ground state did."}, "notes": ["The gradients are for atoms at rest. Vzz is the tensor's principal value of largest size. A coupling is the size of eQVzz/h, for the isotope's tabulated quadrupole moment Q (Stone, IAEA, INDC(NDS)-0833, 2021). A site's number counts its element's sites in the structure's order.", "Spin–orbit coupling is left out, which can move the gradients at and beside Hg and Os. In our tests it moved some heavy elements' by next to nothing, and Bi's in Bi₂Se₃ by over half.", "We haven't compared a gradient at Hg and Os with measurement, so the known error doesn't cover it.", "The gradient at Os depends on how its open d shell is filled, which spin–orbit coupling, left out here, can change. In our tests on four salts of Fe with nearly degenerate d orbitals, the splittings were mostly 1.6 to 3 times too large.", "The remaining notes are on the crystal's structure and ground state.", "The magnetic orders were compared without spin–orbit coupling, which is strong on Os, and can change which is lowest.", "r²SCAN can choose the wrong magnetic order, or give one to a crystal that really has none."], "caution": "The crystal's structure or ground state is in some doubt; see the notes after the results.", "values": {"sites": {"Ca1": {"Vzz_1e21_V_per_m2": -1.55, "asymmetry": 0.75, "isotope": "43Ca", "quadrupole_coupling_size_MHz": 1.53, "highest_NQR_line_MHz": 0.309}, "Ca2": {"Vzz_1e21_V_per_m2": 2.51, "asymmetry": 0.17, "isotope": "43Ca", "quadrupole_coupling_size_MHz": 2.47, "highest_NQR_line_MHz": 0.528}, "Hg": {"Vzz_1e21_V_per_m2": 56.9, "asymmetry": 0.04, "Vzz_axis": "along c", "isotope": "201Hg", "quadrupole_coupling_size_MHz": 533, "highest_NQR_line_MHz": 266}, "Os": {"Vzz_1e21_V_per_m2": -21.7, "asymmetry": 0.7, "isotope": "189Os", "quadrupole_coupling_size_MHz": 452, "highest_NQR_line_MHz": 244}, "O1": {"Vzz_1e21_V_per_m2": -6.2, "asymmetry": 0.75, "isotope": "17O", "quadrupole_coupling_size_MHz": 3.84, "highest_NQR_line_MHz": 1.06}, "O2": {"Vzz_1e21_V_per_m2": 9.53, "asymmetry": 0.65, "isotope": "17O", "quadrupole_coupling_size_MHz": 5.9, "highest_NQR_line_MHz": 1.65}}}, "structure": {"cell": {"a": 5.698, "c": 15.478}, "sites": [["Ca", "3a", 0, 0, 0], ["Ca", "3a", 0, 0, 0.485], ["Hg", "3a", 0, 0, 0.2273], ["Os", "3a", 0, 0, 0.7991], ["O", "9b", 0, 0.2843, 0.7406], ["O", "9b", 0.0762, 0.6829, 0.5501]], "relaxed_in": "r²SCAN", "starting_structure": "a calculated one from the Alexandria database"}, "ground_state": {"method": "r²SCAN", "program": "dft", "energy_above_hull_meV_per_atom": 47, "magnetic_order": "antiferromagnetic", "kind_of_order_is_decided_in_this_method": false}, "notes_on_the_results": {"notes": ["The gradients are those of the magnetic state, whose order, uneven filling of the orbitals or slight distortion can give a site a gradient or an asymmetry that the structure's symmetry forbids. Where it makes a site's atoms differ, the largest is given. Vzz runs from −6.20 to +5.97 at O1 and from +8.32 to +9.53 at O2. An NQR line leaves out the hyperfine field of that order, which would split it.", "The remaining notes are on the crystal's structure and ground state.", "The magnetic order is undecided, since the states that were compared may fill their orbitals differently.", "In its magnetic order, a distortion strains the crystal by up to 0.7% and shifts atoms by up to 0.06 Å, which is averaged out in the structure that is given.", "Without a U, the gap in r²SCAN of a compound with moments on an open d shell can be several times too narrow."]}, "run_times": {"this_property": ["r²SCAN single point with electric field gradients (20 atoms, 256 k-points, spin-polarised): 3.6 min on 16 vCPUs (Intel Xeon)."]}}